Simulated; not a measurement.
{"series": "Core levels of the products of the adsorption of AlMe3 on hydroxylated Al₂O₃", "what_changes": "its form and face", "about": "These values are gathered from the members' own records, and the series may have further members that aren't given here. A pair of members is compared in the methods that have both. The methods disagree on it if two put it in opposite orders, each by more than any stated margin, and it's otherwise too close to tell if one is within that margin. Signs are counted likewise. A percentage is null where the mean size is within the margin. Agreement between methods doesn't show that they're right.", "quantities": [{"quantity": "Al 2p3/2 binding energy from the clean face's vacuum level, in eV", "methods_and_checks": ["Plane-wave PAW DFT in VASP 6.6.1, as the difference of total energies with and without a core hole, corrected on a surface for the hole's periodic images. Each functional takes the same structure, which r²SCAN+rVV10 in our DFT code relaxed, mostly from a learned potential's proposal. Each element's binding energies are tied to one measured line, so the functionals' agreement on their size shows little, and it's their changes between members that test them. The runs have a frozen core, and on our test molecules r²SCAN's 2p shifts of Al, Si, P and S were on average 6 to 7% larger than all-electron PySCF's, by up to 0.6 eV, and some metals' were off by as large a share or more. A small shift whose initial- and final-state parts nearly cancel can be off by a larger one. A member with unlike atoms of an element gives the sort that its note names. Unless the quantity names an element, that atom can be of another element from one member to the next, as the one that binds comes first. Outside metals each face has its own zero, its vacuum level, so a change of binding energy between faces includes that of their potentials, and spectra wouldn't show it as it stands. Members can differ in their site and coverage, and their own records have the known errors."], "members": [{"member": "hydroxylated α-Al₂O₃(1-102), with 4.1 terminal OH and 4.1 bridging OH per nm²", "note": "2p3/2 of Al in C2H6Al, bonded to 2 C, and to 2 O of the surface; its sort is unchecked against measurements", "r²SCAN": 79.08, "HSE06": 79.04, "PBEsol": 78.89}, {"member": "amorphous Al₂O₃ with 7.2 OH per nm²", "note": "2p3/2 of Al in C2H6Al, bonded to 2 C, and to 2 O of the surface; its sort is unchecked against measurements", "r²SCAN": 78.35, "HSE06": 78.31, "PBEsol": 78.19}], "agreement": {"margin": 0.1, "all methods": {"on_each_member's_sign": {"agree": 2, "disagree": 0}, "on_each_pair's_order": {"agree": 1, "disagree": 0}}, "HSE06 against r²SCAN": {"on_each_member's_sign": {"agree": 2, "disagree": 0}, "on_each_pair's_order": {"agree": 1, "disagree": 0}, "mean_difference": -0.04, "mean_absolute_difference_as_percent_of_the_mean_size": 0.1, "mean_absolute_difference_in_changes_between_members_as_percent_of_their_mean_size": 0.0}, "PBEsol against r²SCAN": {"on_each_member's_sign": {"agree": 2, "disagree": 0}, "on_each_pair's_order": {"agree": 1, "disagree": 0}, "mean_difference": -0.175, "mean_absolute_difference_as_percent_of_the_mean_size": 0.2, "mean_absolute_difference_in_changes_between_members_as_percent_of_their_mean_size": 4.1}}}, {"quantity": "shift from free AlMe3's Al bonded to 3 C, in eV", "methods_and_checks": ["Plane-wave PAW DFT in VASP 6.6.1, as the difference of total energies with and without a core hole, corrected on a surface for the hole's periodic images. Each functional takes the same structure, which r²SCAN+rVV10 in our DFT code relaxed, mostly from a learned potential's proposal. Each element's binding energies are tied to one measured line, so the functionals' agreement on their size shows little, and it's their changes between members that test them. The runs have a frozen core, and on our test molecules r²SCAN's 2p shifts of Al, Si, P and S were on average 6 to 7% larger than all-electron PySCF's, by up to 0.6 eV, and some metals' were off by as large a share or more. A small shift whose initial- and final-state parts nearly cancel can be off by a larger one. A member with unlike atoms of an element gives the sort that its note names. Unless the quantity names an element, that atom can be of another element from one member to the next, as the one that binds comes first. Outside metals each face has its own zero, its vacuum level, so a change of binding energy between faces includes that of their potentials, and spectra wouldn't show it as it stands. Members can differ in their site and coverage, and their own records have the known errors."], "members": [{"member": "hydroxylated α-Al₂O₃(1-102), with 4.1 terminal OH and 4.1 bridging OH per nm²", "note": "2p3/2 of Al in C2H6Al, bonded to 2 C, and to 2 O of the surface; counted from free AlMe3's Al bonded to 3 C; its sort is unchecked against measurements", "r²SCAN": -0.26, "HSE06": -0.26, "PBEsol": -0.43}, {"member": "amorphous Al₂O₃ with 7.2 OH per nm²", "note": "2p3/2 of Al in C2H6Al, bonded to 2 C, and to 2 O of the surface; counted from free AlMe3's Al bonded to 3 C; its sort is unchecked against measurements", "r²SCAN": -0.99, "HSE06": -0.99, "PBEsol": -1.13}], "agreement": {"margin": 0.1, "all methods": {"on_each_member's_sign": {"agree": 2, "disagree": 0}, "on_each_pair's_order": {"agree": 1, "disagree": 0}}, "HSE06 against r²SCAN": {"on_each_member's_sign": {"agree": 2, "disagree": 0}, "on_each_pair's_order": {"agree": 1, "disagree": 0}, "mean_difference": 0.0, "mean_absolute_difference_as_percent_of_the_mean_size": 0.0, "mean_absolute_difference_in_changes_between_members_as_percent_of_their_mean_size": 0.0}, "PBEsol against r²SCAN": {"on_each_member's_sign": {"agree": 2, "disagree": 0}, "on_each_pair's_order": {"agree": 1, "disagree": 0}, "mean_difference": -0.155, "mean_absolute_difference_as_percent_of_the_mean_size": 24.8, "mean_absolute_difference_in_changes_between_members_as_percent_of_their_mean_size": 4.1}}}, {"quantity": "C 1s binding energy from the clean face's vacuum level, in eV", "methods_and_checks": ["Plane-wave PAW DFT in VASP 6.6.1, as the difference of total energies with and without a core hole, corrected on a surface for the hole's periodic images. Each functional takes the same structure, which r²SCAN+rVV10 in our DFT code relaxed, mostly from a learned potential's proposal. Each element's binding energies are tied to one measured line, so the functionals' agreement on their size shows little, and it's their changes between members that test them. The runs have a frozen core, and on our test molecules r²SCAN's 2p shifts of Al, Si, P and S were on average 6 to 7% larger than all-electron PySCF's, by up to 0.6 eV, and some metals' were off by as large a share or more. A small shift whose initial- and final-state parts nearly cancel can be off by a larger one. A member with unlike atoms of an element gives the sort that its note names. Unless the quantity names an element, that atom can be of another element from one member to the next, as the one that binds comes first. Outside metals each face has its own zero, its vacuum level, so a change of binding energy between faces includes that of their potentials, and spectra wouldn't show it as it stands. Members can differ in their site and coverage, and their own records have the known errors."], "members": [{"member": "hydroxylated α-Al₂O₃(1-102), with 4.1 terminal OH and 4.1 bridging OH per nm²", "note": "1s of C in CH3, bonded to 3 H, and to Al of the surface; its sort is unchecked against measurements", "r²SCAN": 287.51, "HSE06": 287.55, "PBEsol": 287.61}, {"member": "amorphous Al₂O₃ with 7.2 OH per nm²", "note": "1s of C in CH3, bonded to 3 H, and to Al of the surface; its sort is unchecked against measurements", "r²SCAN": 287.64, "HSE06": 287.69, "PBEsol": 287.73}], "agreement": {"margin": 0.1, "all methods": {"on_each_member's_sign": {"agree": 2, "disagree": 0}, "on_each_pair's_order": {"agree": 1, "disagree": 0}}, "HSE06 against r²SCAN": {"on_each_member's_sign": {"agree": 2, "disagree": 0}, "on_each_pair's_order": {"agree": 1, "disagree": 0}, "mean_difference": 0.045, "mean_absolute_difference_as_percent_of_the_mean_size": 0.0, "mean_absolute_difference_in_changes_between_members_as_percent_of_their_mean_size": 7.7}, "PBEsol against r²SCAN": {"on_each_member's_sign": {"agree": 2, "disagree": 0}, "on_each_pair's_order": {"agree": 1, "disagree": 0}, "mean_difference": 0.095, "mean_absolute_difference_as_percent_of_the_mean_size": 0.0, "mean_absolute_difference_in_changes_between_members_as_percent_of_their_mean_size": 7.7}}}, {"quantity": "shift from free AlMe3's C bonded to 3 H and Al, in eV", "methods_and_checks": ["Plane-wave PAW DFT in VASP 6.6.1, as the difference of total energies with and without a core hole, corrected on a surface for the hole's periodic images. Each functional takes the same structure, which r²SCAN+rVV10 in our DFT code relaxed, mostly from a learned potential's proposal. Each element's binding energies are tied to one measured line, so the functionals' agreement on their size shows little, and it's their changes between members that test them. The runs have a frozen core, and on our test molecules r²SCAN's 2p shifts of Al, Si, P and S were on average 6 to 7% larger than all-electron PySCF's, by up to 0.6 eV, and some metals' were off by as large a share or more. A small shift whose initial- and final-state parts nearly cancel can be off by a larger one. A member with unlike atoms of an element gives the sort that its note names. Unless the quantity names an element, that atom can be of another element from one member to the next, as the one that binds comes first. Outside metals each face has its own zero, its vacuum level, so a change of binding energy between faces includes that of their potentials, and spectra wouldn't show it as it stands. Members can differ in their site and coverage, and their own records have the known errors."], "members": [{"member": "hydroxylated α-Al₂O₃(1-102), with 4.1 terminal OH and 4.1 bridging OH per nm²", "note": "1s of C in CH3, bonded to 3 H, and to Al of the surface; counted from free AlMe3's C bonded to 3 H and Al; its sort is unchecked against measurements", "r²SCAN": -1.94, "HSE06": -1.93, "PBEsol": -1.93}, {"member": "amorphous Al₂O₃ with 7.2 OH per nm²", "note": "1s of C in CH3, bonded to 3 H, and to Al of the surface; counted from free AlMe3's C bonded to 3 H and Al; its sort is unchecked against measurements", "r²SCAN": -1.82, "HSE06": -1.78, "PBEsol": -1.81}], "agreement": {"margin": 0.1, "all methods": {"on_each_member's_sign": {"agree": 2, "disagree": 0}, "on_each_pair's_order": {"agree": 1, "disagree": 0}}, "HSE06 against r²SCAN": {"on_each_member's_sign": {"agree": 2, "disagree": 0}, "on_each_pair's_order": {"agree": 1, "disagree": 0}, "mean_difference": 0.025, "mean_absolute_difference_as_percent_of_the_mean_size": 1.3, "mean_absolute_difference_in_changes_between_members_as_percent_of_their_mean_size": 25.0}, "PBEsol against r²SCAN": {"on_each_member's_sign": {"agree": 2, "disagree": 0}, "on_each_pair's_order": {"agree": 1, "disagree": 0}, "mean_difference": 0.01, "mean_absolute_difference_as_percent_of_the_mean_size": 0.5, "mean_absolute_difference_in_changes_between_members_as_percent_of_their_mean_size": 0.0}}}, {"quantity": "shift from the substrate's own line, of a surface atom that the species has changed, in eV", "methods_and_checks": ["Plane-wave PAW DFT in VASP 6.6.1, as the difference of total energies with and without a core hole, corrected on a surface for the hole's periodic images. Each functional takes the same structure, which r²SCAN+rVV10 in our DFT code relaxed, mostly from a learned potential's proposal. Each element's binding energies are tied to one measured line, so the functionals' agreement on their size shows little, and it's their changes between members that test them. The runs have a frozen core, and on our test molecules r²SCAN's 2p shifts of Al, Si, P and S were on average 6 to 7% larger than all-electron PySCF's, by up to 0.6 eV, and some metals' were off by as large a share or more. A small shift whose initial- and final-state parts nearly cancel can be off by a larger one. A member with unlike atoms of an element gives the sort that its note names. Unless the quantity names an element, that atom can be of another element from one member to the next, as the one that binds comes first. Outside metals each face has its own zero, its vacuum level, so a change of binding energy between faces includes that of their potentials, and spectra wouldn't show it as it stands. Members can differ in their site and coverage, and their own records have the known errors."], "members": [{"member": "hydroxylated α-Al₂O₃(1-102), with 4.1 terminal OH and 4.1 bridging OH per nm²", "note": "2p3/2 of surface Al bonded to 5 O, and to C of the species; the mean of 1 at -0.27 and 1 at 0.32 in r²SCAN; its sort is unchecked against measurements", "r²SCAN": 0.02, "HSE06": 0.04, "PBEsol": 0.03}, {"member": "amorphous Al₂O₃ with 7.2 OH per nm²", "note": "2p3/2 of surface Al bonded to 4 O, and to C of the species; its sort is unchecked against measurements", "r²SCAN": -0.26, "HSE06": -0.25, "PBEsol": -0.23}], "agreement": {"margin": 0.1, "all methods": {"on_each_member's_sign": {"agree": 1, "disagree": 0, "too_close_to_tell": 1}, "on_each_pair's_order": {"agree": 1, "disagree": 0}}, "HSE06 against r²SCAN": {"on_each_member's_sign": {"agree": 1, "disagree": 0, "too_close_to_tell": 1}, "on_each_pair's_order": {"agree": 1, "disagree": 0}, "mean_difference": 0.015, "mean_absolute_difference_as_percent_of_the_mean_size": 10.7, "mean_absolute_difference_in_changes_between_members_as_percent_of_their_mean_size": 3.6}, "PBEsol against r²SCAN": {"on_each_member's_sign": {"agree": 1, "disagree": 0, "too_close_to_tell": 1}, "on_each_pair's_order": {"agree": 1, "disagree": 0}, "mean_difference": 0.02, "mean_absolute_difference_as_percent_of_the_mean_size": 14.3, "mean_absolute_difference_in_changes_between_members_as_percent_of_their_mean_size": 7.1}}}]}